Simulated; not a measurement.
{"formula": "Ca2TiSiO6", "space_group": "Fm-3m", "property": "Seebeck coefficient against doping and temperature", "of": {"carriers": "holes"}, "method": {"name": "Boltzmann equation at a constant relaxation time, on r²SCAN's bands with spin–orbit coupling", "program": "The DFT code and BoltzTraP2 26.3.1"}, "notes": ["BoltzTraP2 interpolated the bands from 61 k-points that symmetry leaves distinct, and misses further points near the edges by about 1 meV.", "Each mass is that of one parabolic band with as many holes and the same conductivity or Seebeck coefficient.", "While one sign of carrier conducts, the coefficient depends on how the relaxation time changes with energy, and not on its length. The second set of values has scattering in proportion to the density of states, which in doped crystals missed measurements by more, nearly always falling short, and sometimes had the wrong sign.", "Doping only moves the Fermi level in the static crystal's bands, which is crude at 10²¹ per cm³. Phonon drag and polarons are left out, and whether the crystal can be so doped or so heated isn't calculated.", "The remaining notes are on the crystal's structure and ground state.", "The measured crystal that matches it was made under high pressure, and may be only metastable at normal pressure.", "The gap in r²SCAN is typically 20 to 30% too narrow, by our tests."], "caution": "Some of these results are doubtful; see the notes after them.", "structure": {"cell": {"a": 7.413}, "sites": [["Ca", "8c", 0.25, 0.25, 0.25], ["Ti", "4a", 0, 0, 0], ["Si", "4b", 0.5, 0.5, 0.5], ["O", "24e", 0.2605, 0, 0]], "relaxed_in": "r²SCAN", "starting_structure": "a measured one from the Crystallography Open Database"}, "values": {"net_doping_per_cm3": [1e+18, 1e+19, 1e+20, 1e+21], "seebeck_coefficient_microvolt_per_K": {"300 K": [694, 496, 302, 134], "600 K": [790, 592, 394, 204], "900 K": [834, 636, 438, 243]}, "seebeck_coefficient_with_scattering_by_density_of_states_microvolt_per_K": {"300 K": [618, 421, 233, 90], "600 K": [737, 539, 343, 169], "900 K": [800, 602, 405, 218]}, "conductivity_over_relaxation_time_1e18_per_ohm_m_s": {"300 K": [0.017, 0.17, 1.7, 17], "600 K": [0.016, 0.16, 1.6, 16], "900 K": [0.016, 0.16, 1.6, 16]}, "fermi_level_below_the_valence_band_top_eV": {"300 K": [-0.14, -0.08, -0.01, 0.08], "600 K": [-0.34, -0.22, -0.09, 0.04], "900 K": [-0.55, -0.38, -0.2, 0.0]}, "conductivity_mass_in_electron_masses": {"300 K": [1.7, 1.7, 1.7, 1.7], "600 K": [1.7, 1.7, 1.7, 1.7], "900 K": [1.7, 1.7, 1.7, 1.8]}, "seebeck_mass_in_electron_masses": {"300 K": [4.7, 4.7, 4.8, 5.2], "600 K": [5.0, 5.0, 5.0, 5.0], "900 K": [4.7, 4.7, 4.7, 4.6]}, "highest_power_factor_over_relaxation_time_1e10_W_per_m_K2_s": {"300 K": 30, "600 K": 68, "900 K": 95}, "doping_at_that_power_factor_per_cm3": {"300 K": 1e+21, "600 K": 1e+21, "900 K": 1e+21}, "seebeck_coefficient_at_that_power_factor_microvolt_per_K": {"300 K": 134, "600 K": 204, "900 K": 243}, "gap_of_these_bands_eV": 2.86}, "ground_state": {"method": "r²SCAN", "program": "dft", "energy_above_hull_meV_per_atom": 82, "magnetic_order": "none"}, "notes_on_the_results": {"notes": ["The bands have a gap of 2.86 eV, against a gap of 2.88 eV without spin–orbit coupling.", "Within 0.3 eV of their top, the valence bands have maxima at Γ (one valley, shared by 2 bands) and at Γ (one valley, 0.02 eV lower).", "The highest power factor is sought among the dopings of 10¹⁷ to 10²¹ per cm³ that give the coefficient the carriers' own sign, and leave the Fermi level within 0.5 eV of the gap. At 300, 600 and 900 K it is still rising at one of those limits."], "on_the_method": {"known_error": "In our only tests with gaps over 1 eV in r²SCAN, on three oxides and TiCoSb, whose gaps reach 2.2 eV, it fell short of all 14 measured coefficients, typically by a third."}}, "run_times": {"this_property": ["r²SCAN+SOC single point with band energies, 2 runs (10 atoms, 5×5×5 k-mesh): 8 s (bands at 2 k-points) and 14 s (bands at 20 k-points) on 4 vCPUs (AMD EPYC).", "r²SCAN+SOC single point with band energies (10 atoms, 5×5×5 k-mesh, bands at 59 k-points): 11 s on 16 vCPUs (AMD EPYC).", "BoltzTraP2, band interpolation and Boltzmann transport (10 atoms, 9 bands, 61 irreducible k-points): 8 s on 4 vCPUs (Intel Xeon).", "BoltzTraP2, band interpolation and search for valleys (10 atoms, 9 bands, 61 irreducible k-points): 4 s on 4 vCPUs (Intel Xeon).", "Together these used 5.2 vCPU-minutes."]}}